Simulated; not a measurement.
{"formula": "AuSc4TeSe2", "space_group": "P2/m", "property": "Bader charges", "method": {"name": "r²SCAN, with Bader's analysis of the density", "program": "our DFT code", "known_error": "In our tests on over 100 crystals, our DFT code's and VASP's mean charges of an element differed by 0.01 e in the median, and by about 0.3 e at most, in perchlorates, where our DFT code's match a calculation with all the electrons."}, "notes": ["Sites are numbered by element in the order of the structure's list, and are given only where an element's atoms differ by 0.05 e or more.", "A Bader charge is not an oxidation state: in a salt it's usually smaller, and in an alloy it also counts how the atoms share the space.", "Our own script averages the atoms' charges, and gives any maximum of the density on a bond between two like atoms of a non-metal or metalloid to those atoms.", "Electrons between the atoms, as in an electride, count as an atom's unless the density has a maximum there.", "The values leave out spin–orbit coupling."], "values": {"mean_charges_e": {"Au": -1.98, "Sc": 1.6, "Te": -1.4, "Se": -1.52}, "charges_of_unlike_sites_e": {"Se1": -1.57, "Se2": -1.47}, "mean_basin_volumes_Å3": {"Au": 33.5, "Sc": 11.7, "Te": 35.7, "Se": 30.1}}, "structure": {"cell": {"a": 6.827, "b": 3.855, "c": 7.035, "beta": 108.05}, "sites": [["Au", "1a", 0, 0, 0], ["Sc", "2m", 0.2282, 0, 0.7342], ["Sc", "2n", 0.2382, 0.5, 0.2534], ["Te", "1e", 0.5, 0.5, 0], ["Se", "1f", 0, 0.5, 0.5], ["Se", "1g", 0.5, 0, 0.5]], "relaxed_in": "r²SCAN", "starting_structure": "a calculated one from the Alexandria database"}, "ground_state": {"method": "r²SCAN", "program": "our DFT code", "energy_above_hull_meV_per_atom": 80, "magnetic_order": "none"}, "run_times": {"this_property": ["Our DFT code, r²SCAN single point with Bader charges (8 atoms, 490 k-points): 13 s on 16 vCPUs (AMD EPYC)."]}}